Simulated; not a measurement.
{"formula": "CuMgP2O7", "space_group": "P-1", "property": "orbital make-up of the electronic states", "method": {"name": "r²SCAN+U (U = 3 eV on Cu), with Löwdin's projections of the states", "program": "our DFT code", "known_error": "In our tests on eleven compounds of Cr to Ni, VASP's U, which acts on other orbitals than our DFT code's, gave the d states 1 to 9 points more of the valence edge, in one made the lowest empty state another band's, and moved the d states' centre up by up to 0.4 eV and the anion's p down by up to 0.6 in the five where those were compared, while another choice of orbitals often changes a share by 10 to 60% of itself."}, "notes": ["Our DFT code projects the states on free atoms' orbitals, made orthogonal by Löwdin's method, and our own script averages over energy, so counts and shares are approximate.", "A shell's centre is the mean energy of the middle 80% of its filled states, over all its element's atoms, and its marks are the means around their 10% and 90% points. Its count includes its share of the bonds, so a formally empty shell has one too.", "What a shell has below the lowest energy that is counted, as in the 2s bands of N, O and F, is left out, so its count can be short.", "Energies are from the valence-band top, and states are counted down to −12 eV. A shell may have gaps between its marks, so its centre is a mean and needn't be a level. Weight in a distant band can pull a mark far out, and the centre too.", "The U lowers the filled states of the shell that it acts on and raises the empty ones, so these figures depend on its size.", "The shares of the highest filled and the lowest empty state are means over any states that are degenerate with them. Those within 0.3 eV can differ, since a flatter band nearby can outweigh that state.", "The rest of the states lies in shells that aren't named, such as most elements' outer s, or in no orbital, as between the atoms. Most metals' empty p shells aren't projected on, so their neighbours' counts and shares take in part of that weight.", "The remaining notes are on the crystal's structure and ground state.", "In our tests on ten oxides and oxychlorides of divalent Cu, the gap in r²SCAN with a U missed measured ones by 0.4 eV on average, and was from 1.0 too narrow to 0.4 too wide.", "r²SCAN+U can choose the wrong magnetic order, or give one to a crystal that really has none."], "caution": "The crystal's structure or ground state is in some doubt; see the notes after the results.", "values": {"filled_shells": {"Cu 3d": {"electrons_per_atom": 9.2, "centre_eV": -3.06, "lower_mark_eV": -5.4, "upper_mark_eV": -1.2}, "P 3p": {"electrons_per_atom": 1.1, "centre_eV": -5.44, "lower_mark_eV": -9.1, "upper_mark_eV": -2.2}, "O 2p": {"electrons_per_atom": 5.1, "centre_eV": -3.0, "lower_mark_eV": -6.8, "upper_mark_eV": -0.5}}, "shares_within_0.3_eV_of_the_valence_band_top_percent": {"O 2p": 90, "Cu 3d": 8, "the rest": 2}, "shares_within_0.3_eV_of_the_conduction_band_bottom_percent": {"Cu 3d": 71, "O 2p": 22, "P 3p": 1, "the rest": 6}, "shares_of_the_highest_filled_state_percent": {"O 2p": 94, "Cu 3d": 4, "the rest": 2}, "shares_of_the_lowest_empty_state_percent": {"Cu 3d": 72, "O 2p": 20, "P 3p": 2, "the rest": 6}}, "structure": {"cell": {"a": 5.339, "b": 6.343, "c": 7.41, "alpha": 81.46, "beta": 88.09, "gamma": 71.79}, "sites": [["Cu", "2i", 0.2275, 0.3399, 0.3178], ["Mg", "2i", 0.169, 0.8424, 0.8538], ["P", "2i", 0.2699, 0.3029, 0.8788], ["P", "2i", 0.3213, 0.8099, 0.411], ["O", "2i", 0.1008, 0.1513, 0.9283], ["O", "2i", 0.1024, 0.5484, 0.8224], ["O", "2i", 0.1478, 0.0453, 0.331], ["O", "2i", 0.2011, 0.6297, 0.3912], ["O", "2i", 0.4062, 0.2288, 0.6935], ["O", "2i", 0.4063, 0.805, 0.6082], ["O", "2i", 0.4726, 0.2809, 0.0221]], "relaxed_in": "r²SCAN+U (U = 3 eV on Cu)", "starting_structure": "a calculated one from the Materials Project"}, "ground_state": {"method": "r²SCAN+U", "program": "our DFT code", "energy_above_hull_meV_per_atom": 0, "magnetic_order": "antiferromagnetic"}, "notes_on_the_results": {"notes": ["The remaining notes are on the crystal's structure and ground state.", "Learned potentials relaxed some other structures of this formula and put them higher, and DFT didn't calculate them, so one may still be lower.", "The electrons with a U may settle in several states, and this is the lowest that a search found in this cell."]}, "run_times": {"this_property": ["Our DFT code, r²SCAN+U single point with density of states (44 atoms, 48 k-points, 384-point k-mesh for the density of states, spin-polarised): 3.9 min on 16 vCPUs (AMD EPYC)."]}}